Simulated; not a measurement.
{"property": "core-level binding energies and their shifts (XPS)", "surface": "bare Co(0001)", "species": "AlMeCl2 (dichloro(methyl)aluminium), after a reaction on the surface. It is split into CH3Al (bonded to the surface's Co) and 2 × Cl (bonded to the surface's Co). Within the adsorbate 2 Al–Cl bonds opened.", "structure_from": "r²SCAN+rVV10 in our DFT code relaxed it, after a search with a learned potential. That search was for the whole adsorbate and met this product on the way, so other products may lie lower, and the barrier to it wasn't calculated. In that functional it lies at -2.45 eV from the clean slab and the free adsorbate.", "series": ["Core levels of the products of the adsorption of the methylaluminium chlorides on bare Co(0001), changing the number of Cl", "Core levels of the products of the adsorption of compounds of Al on bare Co(0001), changing the ligands", "Core levels of the products of the adsorption of AlMeCl2 on the close-packed faces of bare metals, changing the metal", "Core levels of the products of the adsorption of AlMeCl2 on the metals, nitrides and oxides that meet in selective deposition, changing the surface"], "slab": "The slab was cut from the bulk crystal, with 4 atomic layers. The lowest 2 are held at the bulk's places. Here its cell has 64 Co, Al, C, 3 H and 2 Cl in all, on 0.84 nm², which makes 1.19 of the added species per nm².", "definition": "A binding energy is the energy that takes one electron out of that atom's core shell, with the other electrons relaxed and the nuclei held, as in the main line of an X-ray photoelectron spectrum (XPS). It counts from the Fermi level. For a shift from a gas, the clean face's work function is added. A shift is this line less the other, so that a positive one is a higher binding energy. Its initial-state part is the change in the depth of the shell's Kohn–Sham level without a hole, and its final-state part is the rest, which is negative where the hole is better screened. Satellites, multiplets and vibrations are left out.", "method": "Plane-wave PAW DFT in VASP 6.6.1, in r²SCAN, RPBE and PBEsol, all on that one structure, with a cutoff of 450 eV, real-space projectors, Gaussian smearing of 0.15 eV, a shifted 3×3 mesh, and the Coulomb kernel cut off across the vacuum. The PAW files are Co, Al_GW, C, H and Cl_GW. Each energy is the difference of two self-consistent total energies, with and without the hole (ΔSCF). The hole is spherical and has no spin, and the rest of the core is frozen. The runs are spin-polarised, with a free moment. The electron goes to the Fermi level. Our own classical correction, for a charge and its mirror image with the calculated dipole, takes out the repulsion of the hole's periodic images. Charges are Bader's, from critic2, and count the hole's own. They're only a rough guide to a shift, since a hole makes its atom's basin swell, and the border between two atoms of one element moves easily. So a species' gain of Bader electrons overstates what the hole draws from the slab, most of all where its atom is bonded to the surface. A bond here is a distance within about 0.4 Å of the sum of two covalent radii. For H that is 0.3 Å, so a line's fragment may be named without an H that bridges to the surface.", "scale": "The calculation gives only differences, so each functional is made to match one measured line of each element, which no shift depends on: Al 2p3/2 at 72.7 eV from the Fermi level in aluminium (as given by Preobrajenski et al., 2021); Cl 2p3/2 at 207.39 eV in HCl gas (as given by Beach, 1985); C 1s at 290.84 eV in CH4 gas (as given by Wang and Chong, 2025); Co 2p3/2 at 778.06 eV from the Fermi level in CoTe₂ (as given by Shelke et al., 2025).", "known_errors": "Our lab check was on faces of metals, clean and with atoms or small molecules. r²SCAN missed 19 measured shifts of the substrate's own top atoms by 0.07 eV on average, or 20% of their mean size (RPBE by 0.06 eV and PBEsol by 0.06 eV), and by 0.1 at most, and had the right sign in 15 of the 15 of 0.2 eV or more. It missed 34 binding energies by 0.20 eV on average, or 0.05% (RPBE by 0.26 eV and PBEsol by 0.27 eV), and by 0.7 at most. In a change of those from one species or surface to another it missed by 0.29 eV, or 23% of the changes' mean size. That met our own marks. It had no case like this one, with such a species on this sort of substrate, so these values' errors may be larger. The scale of Al and Co is set in a metallic crystal, and carries over to other materials less well. On such scales r²SCAN's binding energies of gases were off from measurements by -0.1 to +0.1 eV for Sn, -1.2 to -0.3 eV for Ti, -1.1 to -0.3 eV for Cr, +0.3 to +0.4 eV for Fe and +0.2 to +0.9 eV for Co (at most 0.3%), and no other element was tested. A distance between such a line and another element's has that error too, and shifts between like compounds should be surer. On the molecules by which we chose the PAW files, r²SCAN's shifts differed on average from those of all-electron PySCF, whose whole core relaxes, by 0.15 eV for Al (6%; 6 molecules; 0.09 eV in the final-state part alone), 0.09 eV for Cl (3%; 7 molecules; 0.03 eV in the final-state part alone), 0.05 eV for C (1%; 10 molecules; 0.03 eV in the final-state part alone) and 0.04 eV for Co (5%; 2 molecules; 0.17 eV in the final-state part alone). In tests on Al, Cu or Ru, a line moved by 0.02 eV on average and 0.07 at most with the holes twice as far apart, at the same coverage (6 holes, in PBEsol); by 0.01 eV on average and 0.02 at most with a finer k-mesh (6 holes, in PBEsol); by 0.04 eV on average and 0.14 at most with a cutoff of 600 eV and exact projectors (6 holes, in r²SCAN). At the top of a tall species the holes' distance moved one by 0.11 eV. No thicker slab of a metal was tested. No shift of a surface species from a free molecule was checked against measurements, and such a one also has the error of the face's vacuum level. The lines are for this coverage, and include the field of the species in the other cells. In three PBEsol tests outside metals, a quarter of the coverage moved a line by 0.14 to 0.37 eV, or 14 to 27% of the species' change to the vacuum level. A line also depends on its structure: bonds 0.02 Å shorter moved one molecule's Hf 4f by 0.22 eV.", "substrate": {"about": "Its own lines are of a hole in a supercell of 36 atoms of the bulk crystal, at the slab's calculated lattice. The scales' crystals have lattices of their own, so even a pure metal's line can differ a little from the one that sets its scale.", "binding_energy_eV": {"Co 2p3/2": {"r²SCAN": 778.42, "RPBE": 778.29, "PBEsol": 778.35}}, "clean_face's_work_function_eV": {"r²SCAN": 5.01, "RPBE": 4.78, "PBEsol": 5.1}, "work_function_with_the_species_in_r²SCAN_eV": 4.61}, "lines": [{"line": "Al 2p3/2", "atom": "Al1", "which_is": "Al in CH3Al, bonded to C, and to 3 Co of the surface", "atoms_like_it_with_itself": 1, "bond_lengths_ang": {"C": [1.94], "surface Co": [2.41, 2.42, 2.43]}, "height_over_the_clean_face's_outermost_heavy_atom_ang": 1.9, "binding_energy_eV": {"r²SCAN": 72.5, "RPBE": 72.5, "PBEsol": 72.53}, "shifts": [{"from": "free AlMeCl2's Al bonded to C and 2 Cl", "eV": {"r²SCAN": -4.03, "RPBE": -4.08, "PBEsol": -3.75}, "initial-state_part_in_r²SCAN_eV": -0.54, "final-state_part_in_r²SCAN_eV": -3.49}], "in_r²SCAN": {"bader_charge_without_and_with_the_hole_e": [1.75, 0.71], "species'_gain_of_bader_electrons_with_the_hole": 1.89, "correction_for_the_hole's_images_already_included_eV": 0.0}}, {"line": "Cl 2p3/2", "atom": "Cl2", "which_is": "Cl, bonded to 3 Co of the surface", "atoms_like_it_with_itself": 2, "bond_lengths_ang": {"surface Co": [2.33, 2.34, 2.34]}, "height_over_the_clean_face's_outermost_heavy_atom_ang": 1.9, "binding_energy_eV": {"r²SCAN": 198.71, "RPBE": 198.76, "PBEsol": 198.77}, "shifts": [{"from": "free AlMeCl2's Cl bonded to Al", "eV": {"r²SCAN": -2.18, "RPBE": -2.28, "PBEsol": -2.03}, "initial-state_part_in_r²SCAN_eV": 1.16, "final-state_part_in_r²SCAN_eV": -3.34}], "in_r²SCAN": {"bader_charge_without_and_with_the_hole_e": [-0.56, -0.05], "species'_gain_of_bader_electrons_with_the_hole": 0.55, "correction_for_the_hole's_images_already_included_eV": -0.01}}, {"line": "C 1s", "atom": "C3", "which_is": "C in CH3Al, bonded to 3 H and Al", "atoms_like_it_with_itself": 1, "bond_lengths_ang": {"H": [1.09, 1.09, 1.09], "Al": [1.94]}, "height_over_the_clean_face's_outermost_heavy_atom_ang": 3.9, "doubt": "With a hole in every cell the work function is under 2 eV, so the species probably draws too many electrons. In one such test, putting the holes twice as far apart cut those by 30%, and the line by 0.11 eV.", "binding_energy_eV": {"r²SCAN": 283.49, "RPBE": 283.59, "PBEsol": 283.59}, "shifts": [{"from": "free AlMeCl2's C bonded to 3 H and Al", "eV": {"r²SCAN": -1.87, "RPBE": -1.97, "PBEsol": -1.77}, "initial-state_part_in_r²SCAN_eV": 0.17, "final-state_part_in_r²SCAN_eV": -2.04}], "in_r²SCAN": {"bader_charge_without_and_with_the_hole_e": [-0.79, -1.36], "species'_gain_of_bader_electrons_with_the_hole": 0.88, "correction_for_the_hole's_images_already_included_eV": -0.27}}, {"line": "Co 2p3/2", "atom": "Co4", "which_is": "surface Co bonded to 9 Co, and to Al of the species", "atoms_like_it_with_itself": 3, "bond_lengths_ang": {"Co": "2.39 to 2.50", "species Al": [2.41]}, "height_over_the_clean_face's_outermost_heavy_atom_ang": 0.0, "doubt": "The atom has a moment, so its measured line is split by the hole's spin, and this is only about the mean of those parts.", "binding_energy_eV": {"r²SCAN": 778.38, "RPBE": 778.19, "PBEsol": 778.22}, "shifts": [{"from": "the substrate's own line", "eV": {"r²SCAN": -0.03, "RPBE": -0.1, "PBEsol": -0.13}, "initial-state_part_in_r²SCAN_eV": -0.11, "final-state_part_in_r²SCAN_eV": 0.08}], "in_r²SCAN": {"bader_charge_without_and_with_the_hole_e": [-0.39, -0.39], "moment_without_and_with_the_hole_muB": [1.68, 0.39], "correction_for_the_hole's_images_already_included_eV": 0.0}}, {"line": "Co 2p3/2", "atom": "Co5", "which_is": "surface Co bonded to 9 Co, and to Cl of the species", "atoms_like_it_with_itself": 6, "bond_lengths_ang": {"Co": "2.41 to 2.56", "species Cl": [2.34]}, "height_over_the_clean_face's_outermost_heavy_atom_ang": 0.1, "doubt": "The atom has a moment, so its measured line is split by the hole's spin, and this is only about the mean of those parts.", "binding_energy_eV": {"r²SCAN": 778.29, "RPBE": 778.09, "PBEsol": 778.13}, "shifts": [{"from": "the substrate's own line", "eV": {"r²SCAN": -0.12, "RPBE": -0.21, "PBEsol": -0.22}, "initial-state_part_in_r²SCAN_eV": -0.14, "final-state_part_in_r²SCAN_eV": 0.02}], "in_r²SCAN": {"bader_charge_without_and_with_the_hole_e": [0.13, 0.01], "moment_without_and_with_the_hole_muB": [1.86, 0.52], "correction_for_the_hole's_images_already_included_eV": 0.0}}], "agreement_of_the_functionals": {"shifts_whose_sign_they_agree_on": 4, "shifts_whose_sign_they_disagree_on": 0, "other_shifts_within_0.1_eV_of_zero_in_one_or_more": 1, "their_mean_span": "0.19 eV, or 12% of the shifts' mean size"}, "clean_face's_top_atoms'_binding_energies_in_r²SCAN_eV": ["Co bonded to 9 Co, 0.0 Å deep: 778.28", "Co bonded to 12 Co, 1.9 Å deep: 778.47"], "structure": {"about": "In Å, with z along the outward normal. The atoms with lines are numbered, and the rest of the species and the slab's nearest atoms follow.", "cell_ang": [[9.853, 0.0, 0.0], [-4.927, 8.533, 0.0], [0.0, 0.0, 21.0]], "atoms": ["Al1 0.00 0.00 0.00", "Cl2 0.04 5.69 -0.07", "C3 -0.02 -0.02 1.94", "Co4 -1.20 0.73 -1.95", "Co5 1.32 4.95 -1.88", "H -0.43 0.91 2.33", "H 0.99 -0.14 2.34", "H -0.64 -0.84 2.31", "Cl -3.64 3.56 -0.07", "Co -1.20 4.97 -1.91", "Co -2.38 2.81 -1.89", "Co -3.66 5.03 -1.89", "Co 0.04 7.17 -1.88", "Co -4.92 2.83 -1.88", "Co -2.43 1.44 -3.89", "Co 0.04 1.43 -3.89", "Co -1.19 -0.71 -3.89", "Co 3.73 5.00 -1.98", "Co 1.27 3.58 -3.87", "Co 2.49 5.70 -3.87", "Co 0.05 -1.44 -1.95", "Co -2.37 -1.39 -1.94", "Co 1.30 0.72 -1.93", "Co 0.06 2.80 -1.96", "Co 2.51 2.84 -1.98", "Co -3.64 0.70 -1.97", "Co 0.04 5.69 -3.84", "Co -1.20 3.57 -3.86", "Co 3.74 3.56 -3.88", "Co -3.66 -0.71 -3.87", "Co 1.28 -0.70 -3.89", "Co 2.47 -1.39 -1.96"]}, "run_times": ["the ground state of a slab in VASP, in PBEsol and then RPBE and then r²SCAN (71 atoms): 4,201 s on 16 vCPUs (AMD EPYC).", "a core hole of a slab in VASP, in PBEsol and then RPBE and then r²SCAN, 5 runs (71 atoms): 5,135 to 6,768 s each on 16 vCPUs (AMD EPYC, Intel Xeon)."]}